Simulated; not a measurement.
{"series": "On HfF₄(100), M(CH₃)₃ hands one CH₃ to one Hf atom, and leaves with one of the surface's halogen atoms", "what_changes": "the central atom M", "about": "These values are gathered from the members' own records, and the series may have further members that aren't given here. A pair of members is compared in the methods that have both. The methods disagree on it if two put it in opposite orders, each by more than any stated margin, and it's otherwise too close to tell if one is within that margin. Signs are counted likewise. A percentage is null where the mean size is within the margin. Agreement between methods doesn't show that they're right.", "quantities": [{"quantity": "the barrier from the lowest earlier minimum on the surface to the saddle, in eV"}, {"quantity": "the largest rise on the whole way from the reactants to the products, any desorption included, in eV", "methods_and_checks": ["A model of a step in thermal atomic layer etching. Materials and reagents are varied systematically, so this pair needn't be a known or workable etch. A star marks what is bound to the surface. Each gas is the one written molecule, though some would condense or form dimers, as those of Al and Ga do strongly. Plane-wave PAW DFT on slabs in the DFT code, with no zero-point terms. A learned potential proposed the structures, r²SCAN+rVV10 converged them, and any other method is a single point on those. This sort missed our check against the temperatures at which chlorosilanes begin to exchange Cl for F on fluoride powders, which tests only an order. Over 14 cases, the path's highest point over the free reagent in r²SCAN+rVV10 put 16 of 22 like pairs (73%) in the measured order, where the mark was 75% and chance gives 50%. No other reagent or sort of surface was tested. Si(CH₃)₄, which doesn't react, lay above SiCl₄ on 5 of the 5 fluorides that have both values, where the mark was 5 of 6. No single step's measured barrier was found. RPBE has no dispersion term, so can put a state that dispersion binds, as it does a large adsorbed molecule, far too high. The methods' agreement is therefore also counted without it. A search with twice the effort and another seed led DFT to a highest saddle or a product over 0.1 eV lower in 8 of 28 repeated cases (by up to 1.19 eV), and to another sort of outcome in 3. On bare oxides alone, it found a lower one in 4 of 7. "], "agreement": {"margin": 0.03, "all methods but RPBE": {"on_each_pair's_order": {"agree": 6, "disagree": 0}}, "all methods": {"on_each_pair's_order": {"agree": 3, "disagree": 2, "too_close_to_tell": 1}}, "HSE06-D3(BJ) against r²SCAN+rVV10": {"on_each_pair's_order": {"agree": 6, "disagree": 0}, "mean_difference": -0.14, "mean_absolute_difference_as_percent_of_the_mean_size": 6.8}, "rev-vdW-DF2 against r²SCAN+rVV10": {"on_each_pair's_order": {"agree": 6, "disagree": 0}, "mean_difference": -0.343, "mean_absolute_difference_as_percent_of_the_mean_size": 16.6}, "ωB97M-V against r²SCAN+rVV10": {"on_each_pair's_order": {"agree": 6, "disagree": 0}, "mean_difference": -0.0375, "mean_absolute_difference_as_percent_of_the_mean_size": 1.8}, "RPBE against r²SCAN+rVV10": {"on_each_pair's_order": {"agree": 3, "disagree": 2, "too_close_to_tell": 1}, "mean_difference": -0.962, "mean_absolute_difference_as_percent_of_the_mean_size": 51.5}}}, {"quantity": "the saddle's energy from the gas, in eV"}, {"quantity": "the adsorption energy, in eV", "methods_and_checks": ["A model of a step in thermal atomic layer etching. Materials and reagents are varied systematically, so this pair needn't be a known or workable etch. A star marks what is bound to the surface. Each gas is the one written molecule, though some would condense or form dimers, as those of Al and Ga do strongly. Plane-wave PAW DFT on slabs in the DFT code, with no zero-point terms. A learned potential proposed the structures, r²SCAN+rVV10 converged them, and any other method is a single point on those. This sort missed our check against the temperatures at which chlorosilanes begin to exchange Cl for F on fluoride powders, which tests only an order. Over 14 cases, the path's highest point over the free reagent in r²SCAN+rVV10 put 16 of 22 like pairs (73%) in the measured order, where the mark was 75% and chance gives 50%. No other reagent or sort of surface was tested. Si(CH₃)₄, which doesn't react, lay above SiCl₄ on 5 of the 5 fluorides that have both values, where the mark was 5 of 6. No single step's measured barrier was found. RPBE has no dispersion term, so can put a state that dispersion binds, as it does a large adsorbed molecule, far too high. The methods' agreement is therefore also counted without it. A search with twice the effort and another seed led DFT to a highest saddle or a product over 0.1 eV lower in 8 of 28 repeated cases (by up to 1.19 eV), and to another sort of outcome in 3. On bare oxides alone, it found a lower one in 4 of 7. "], "agreement": {"margin": 0.03, "all methods but RPBE": {"on_each_pair's_order": {"agree": 6, "disagree": 0}}, "all methods": {"on_each_pair's_order": {"agree": 6, "disagree": 0}}, "HSE06-D3(BJ) against r²SCAN+rVV10": {"on_each_pair's_order": {"agree": 6, "disagree": 0}, "mean_difference": 0.113, "mean_absolute_difference_as_percent_of_the_mean_size": 10.2}, "rev-vdW-DF2 against r²SCAN+rVV10": {"on_each_pair's_order": {"agree": 6, "disagree": 0}, "mean_difference": 0.3, "mean_absolute_difference_as_percent_of_the_mean_size": 27.3}, "ωB97M-V against r²SCAN+rVV10": {"on_each_pair's_order": {"agree": 6, "disagree": 0}, "mean_difference": 0.055, "mean_absolute_difference_as_percent_of_the_mean_size": 5.0}, "RPBE against r²SCAN+rVV10": {"on_each_pair's_order": {"agree": 6, "disagree": 0}, "mean_difference": 1.28, "mean_absolute_difference_as_percent_of_the_mean_size": 116.1}}}, {"quantity": "the reaction energy, in eV", "methods_and_checks": ["A model of a step in thermal atomic layer etching. Materials and reagents are varied systematically, so this pair needn't be a known or workable etch. A star marks what is bound to the surface. Each gas is the one written molecule, though some would condense or form dimers, as those of Al and Ga do strongly. Plane-wave PAW DFT on slabs in the DFT code, with no zero-point terms. A learned potential proposed the structures, r²SCAN+rVV10 converged them, and any other method is a single point on those. This sort missed our check against the temperatures at which chlorosilanes begin to exchange Cl for F on fluoride powders, which tests only an order. Over 14 cases, the path's highest point over the free reagent in r²SCAN+rVV10 put 16 of 22 like pairs (73%) in the measured order, where the mark was 75% and chance gives 50%. No other reagent or sort of surface was tested. Si(CH₃)₄, which doesn't react, lay above SiCl₄ on 5 of the 5 fluorides that have both values, where the mark was 5 of 6. No single step's measured barrier was found. RPBE has no dispersion term, so can put a state that dispersion binds, as it does a large adsorbed molecule, far too high. The methods' agreement is therefore also counted without it. A search with twice the effort and another seed led DFT to a highest saddle or a product over 0.1 eV lower in 8 of 28 repeated cases (by up to 1.19 eV), and to another sort of outcome in 3. On bare oxides alone, it found a lower one in 4 of 7. "], "agreement": {"margin": 0.03, "all methods but RPBE": {"on_each_pair's_order": {"agree": 5, "disagree": 0, "too_close_to_tell": 1}}, "all methods": {"on_each_pair's_order": {"agree": 5, "disagree": 0, "too_close_to_tell": 1}}, "HSE06-D3(BJ) against r²SCAN+rVV10": {"on_each_pair's_order": {"agree": 5, "disagree": 0, "too_close_to_tell": 1}, "mean_difference": -0.03, "mean_absolute_difference_as_percent_of_the_mean_size": 4.3}, "rev-vdW-DF2 against r²SCAN+rVV10": {"on_each_pair's_order": {"agree": 5, "disagree": 0, "too_close_to_tell": 1}, "mean_difference": 0.0125, "mean_absolute_difference_as_percent_of_the_mean_size": 1.8}, "ωB97M-V against r²SCAN+rVV10": {"on_each_pair's_order": {"agree": 5, "disagree": 0, "too_close_to_tell": 1}, "mean_difference": -0.0175, "mean_absolute_difference_as_percent_of_the_mean_size": 4.7}, "RPBE against r²SCAN+rVV10": {"on_each_pair's_order": {"agree": 5, "disagree": 0, "too_close_to_tell": 1}, "mean_difference": 0.108, "mean_absolute_difference_as_percent_of_the_mean_size": 15.4}}}]}